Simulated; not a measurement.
{"formula": "CrAsSe", "space_group": "P2_13", "property": "magnetic ground state among collinear orders", "method": {"name": "r²SCAN", "program": "dft", "known_error": "On insulators without a U in our tests, it told rightly whether a magnet has a net moment or is an antiferromagnet in 124 of 135, missed measured ordered moments by 0.4 μB on average, and gave an order to 9 of 22 that really have none. Its competing phases and elements may have used any of our builds. Put on one zero, their energies agreed within 0.13 meV per atom in nine of ten, but about one magnetic run in fifty ended in another state."}, "notes": ["The moments are spins alone, and a site's is that within a sphere whose radius is about 0.4 of its atom's shortest bond."], "caution": "Some of these results are doubtful; see the notes after them.", "structure": {"cell": {"a": 6.126}, "sites": [["Cr", "4a", 0.0024, 0.0024, 0.0024], ["As", "4a", 0.6161, 0.6161, 0.6161], ["Se", "4a", 0.3875, 0.3875, 0.3875]], "relaxed_in": "r²SCAN", "starting_structure": "a calculated one from the Alexandria database"}, "values": {"magnetic_order": "ferromagnetic", "kind_of_order_is_decided_in_this_method": true, "net_moment_μB_per_formula_unit": 3.0, "magnetisation_T": 0.61, "site_moments_μB": {"Cr": 2.94, "As": -0.14, "Se": -0.06}, "list_of_orders": [{"order": "parallel spins", "energy_meV_per_magnetic_atom": 0}, {"order": "spins opposed in 1/4 of the Cr–Cr pairs at 4.31 Å and 1/4 at 4.35 Å", "energy_meV_per_magnetic_atom": 39}, {"order": "spins opposed in 1/3 of the Cr–Cr pairs at 4.31 Å and 1/3 at 4.35 Å", "energy_meV_per_magnetic_atom": 49}, {"order": "spins opposed in 1/3 of the Cr–Cr pairs at 4.31 Å and 2/3 at 4.35 Å", "energy_meV_per_magnetic_atom": 66}]}, "ground_state": {"method": "r²SCAN", "program": "dft", "energy_above_hull_meV_per_atom": 39}, "notes_on_the_results": {"notes": ["By their coarse meshes of k-points, the list's energies can be several meV off.", "This is the lowest state found from ten collinear starts. The list's distances and energies, per Cr, are from rougher runs with fewer k-points, on the structure relaxed from parallel spins. With the two compared states relaxed and with the full k-points, the best other state of short period (spins opposed in half of the pairs at 4.31 Å and half at 4.35 Å) lies 72 meV per Cr higher. An order that turns over less often, as with two layers up and two down, or unevenly, as with one spin in four, lies closer to parallel spins, at +39 meV per Cr in the rougher runs, but isn't counted as the best other state. At least one more order whose period is longer than the shortest in its direction lies closer too, and isn't counted either. The list leaves out further states, from +73 up.", "Without a U, the gap in r²SCAN of a compound with moments on an open d shell can be several times too narrow."]}}